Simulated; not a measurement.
{"formula": "Cs2SiSe3", "space_group": "C2/m", "property": "electric field gradients and quadrupole couplings", "method": {"name": "r²SCAN+rVV10", "program": "dft", "known_error": "In our tests on 74 crystals, 83 quadrupole couplings of various elements lay typically 10% from the measured ones, and within 25% four times in five, though small ones can be far off."}, "notes": ["The gradients are for atoms at rest. Vzz is the tensor's principal value of largest size. A coupling is the size of eQVzz/h, for the isotope's tabulated quadrupole moment Q (Stone, IAEA, INDC(NDS)-0833, 2021). A site's number counts its element's sites in the structure's order.", "The remaining notes are on the crystal's structure and ground state.", "The gap in r²SCAN+rVV10 is typically 20 to 30% too narrow, by our tests."], "structure": {"cell": {"a": 13.979, "b": 7.361, "c": 10.169, "beta": 123.95}, "sites": [["Cs", "4i", 0.0825, 0, 0.36], ["Cs", "4i", 0.2978, 0, 0.1821], ["Si", "4i", 0.387, 0, 0.822], ["Se", "4g", 0, 0.2654, 0], ["Se", "4i", 0.2118, 0, 0.776], ["Se", "4i", 0.3937, 0, 0.6092]], "relaxed_in": "r²SCAN+rVV10", "starting_structure": "a calculated one, made by putting other elements into a structure from the Materials Project or the Crystallography Open Database and relaxing it with the learned potential PET-OMat"}, "values": {"sites": {"Cs1": {"Vzz_1e21_V_per_m2": 8.3, "asymmetry": 0.1, "Vzz_axis": "at 43° to its shortest bond (to Se)", "isotope": "133Cs", "quadrupole_coupling_size_MHz": 0.688, "highest_NQR_line_MHz": 0.147}, "Cs2": {"Vzz_1e21_V_per_m2": 5.12, "asymmetry": 0.08, "Vzz_axis": "at 44° to its shortest bond (to Se)", "isotope": "133Cs", "quadrupole_coupling_size_MHz": 0.424, "highest_NQR_line_MHz": 0.091}, "Si": {"Vzz_1e21_V_per_m2": -3.18, "asymmetry": 0.75}, "Se1": {"Vzz_1e21_V_per_m2": -28.6, "asymmetry": 0.55}, "Se2": {"Vzz_1e21_V_per_m2": 29.5, "asymmetry": 0.2}, "Se3": {"Vzz_1e21_V_per_m2": 30.6, "asymmetry": 0.17}}}, "ground_state": {"method": "r²SCAN+rVV10", "program": "dft", "energy_above_hull_meV_per_atom": 0, "magnetic_order": "none"}, "run_times": {"this_property": ["r²SCAN+rVV10 single point with electric field gradients (12 atoms, 100 k-points): 7 s on 16 vCPUs (AMD EPYC)."]}}